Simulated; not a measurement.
{"formula": "Ba2MgAu3Ge4", "space_group": "P-4m2", "property": "relaxed structure and formation energy", "method": {"name": "r²SCAN", "program": "our DFT code", "known_error": "On alloys and other crystals with few anions or none in our tests, it missed measured formation enthalpies by 0.05 eV per atom and volumes by 1.5% on average. Its competing phases and elements may have used any of our builds. Put on one zero, their energies agreed within 0.13 meV per atom in nine of ten, but about one magnetic run in fifty ended in another state."}, "notes": ["A learned potential took the relaxation's first steps, and DFT finished it. No distortion of lower symmetry was looked for, except any that an order of spins or orbitals brings, so the crystal may be unstable against one.", "The values with spin–orbit coupling rest on a further run, with no atom moved. All the others leave it out. In our tests on six compounds, our DFT code and VASP differed by 0.01 eV per atom on average in the coupling's effect on the formation energy.", "The hull is built from a list of measured and predicted phases of these elements, in the same method. Most of those were relaxed by a learned potential and then loosely by DFT, which in a few left the potential's cell as it was.", "In our tests the cohesive energies of 22 transition metals missed by 0.4 eV per atom on average, and a compound carries its elements' errors in proportion.", "The states at the Fermi level are averaged over about 0.1 eV.", "A label such as Au1 counts that element's sites, in the structure's order.", "The formation energy is relative to bcc Ba, hcp Mg, fcc Au and diamond Ge.", "Our list of phases has no other structure of this formula, so none was compared."], "structure": {"cell": {"a": 4.578, "c": 11.008}, "sites": [["Ba", "2g", 0, 0.5, 0.2554], ["Mg", "1a", 0, 0, 0], ["Au", "1b", 0.5, 0.5, 0], ["Au", "2g", 0, 0.5, 0.6219], ["Ge", "1c", 0.5, 0.5, 0.5], ["Ge", "1d", 0, 0, 0.5], ["Ge", "2g", 0, 0.5, 0.8627]], "relaxed_in": "r²SCAN", "before_relaxation": {"source": "a calculated one from the Alexandria database", "space_group": "P-4m2", "cell": {"a": 4.618, "c": 11.134}, "sites": [["Ba", "2g", 0, 0.5, 0.254], ["Mg", "1a", 0, 0, 0], ["Au", "1b", 0.5, 0.5, 0], ["Au", "2g", 0, 0.5, 0.6241], ["Ge", "1c", 0.5, 0.5, 0.5], ["Ge", "1d", 0, 0, 0.5], ["Ge", "2g", 0, 0.5, 0.8629]]}}, "values": {"formation_energy_eV_per_atom": -0.552, "energy_above_hull_meV_per_atom": 44, "cohesive_energy_eV_per_atom": 3.71, "band_gap_eV": 0.0, "states_at_fermi_level_per_eV_per_atom": 0.38, "unenhanced_sommerfeld_coefficient_mJ_per_K2_per_mol_of_atoms": 0.89, "density_g_per_cm3": 8.5, "volume_Å3_per_atom": 23.07, "magnetic_order": "none", "formation_energy_with_spin_orbit_eV_per_atom": -0.567, "band_gap_with_spin_orbit_eV": 0.0, "states_at_fermi_level_with_spin_orbit_per_eV_per_atom": 0.37, "dimensions_of_bonding": 3, "is_polar": false, "nearest_neighbours_Å": {"Au–Ge": 2.65, "Mg–Ge": 2.74, "Ba–Ge": 3.49}, "neighbours": {"Ba": "8 Ge (4 at 3.49 and 4 at 3.53 Å), 6 Au (4 at 3.51 and 2 at 3.63 Å) and 2 Mg at 3.63 Å", "Mg": "4 Ge at 2.74 Å, 4 Au at 3.24 Å and 4 Ba at 3.63 Å", "Au1": "4 Ge at 2.74 Å, 4 Mg at 3.24 Å and 4 Ba at 3.63 Å", "Au2": "5 Ge at 2.65 Å and 4 Ba at 3.51 Å", "Ge1 and Ge2": "4 Au at 2.65 Å, 4 Ge at 3.24 Å and 4 Ba at 3.53 Å", "Ge3": "3 Au (1 at 2.65 and 2 at 2.74 Å), 2 Mg at 2.74 Å and 4 Ba at 3.49 Å"}, "lowest_mixture_of_other_formulas": [{"formula": "Ba2AuGe3", "space_group": "Fmmm", "share_of_atoms": 0.389, "formation_energy_eV_per_atom": -0.731, "structure_is_from": "OQMD"}, {"formula": "Ba4Au3Ge20", "space_group": "Pm-3n", "share_of_atoms": 0.228, "formation_energy_eV_per_atom": -0.365, "structure_is_from": "the Materials Project"}, {"formula": "MgAu", "space_group": "Pm-3m", "share_of_atoms": 0.2, "formation_energy_eV_per_atom": -0.61, "structure_is_from": "the Materials Project"}, {"formula": "BaAu3Ge", "space_group": "P4/nmm", "share_of_atoms": 0.183, "formation_energy_eV_per_atom": -0.582, "structure_is_by_analogy": true}], "energy_above_that_mixture_meV_per_atom": 44}, "notes_on_the_results": {"notes": ["No lower state came from starting with parallel spins."]}, "run_times": {"relaxation_and_ground_state": ["The learned potential PET-MAD, first guess at the structure, which DFT may not use (10 atoms): 13 s on 4 vCPUs (Intel Xeon).", "Our DFT code, r²SCAN single point, 5 runs (10 atoms): from 14 s (36 k-points, spin-polarised) to 30 s (384 k-points) on 4 vCPUs (AMD EPYC), summing to 1.8 min.", "Our DFT code, r²SCAN relaxation (10 atoms, 192 k-points, 4 steps): 14 s on 16 vCPUs (AMD EPYC).", "Our DFT code, r²SCAN single point with band energies (10 atoms, 196 k-points, bands at 111 k-points): 16 s on 16 vCPUs (AMD EPYC).", "Our DFT code, r²SCAN single point with density of states (10 atoms, 147 k-points, 1,176-point k-mesh for the density of states): 20 s on 16 vCPUs (AMD EPYC).", "Our DFT code, r²SCAN+SOC single point with density of states (10 atoms, 147 k-points, 1,176-point k-mesh for the density of states): 44 s on 16 vCPUs (AMD EPYC).", "Together these used 33 vCPU-minutes."]}}